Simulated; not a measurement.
{"formula": "Mg8RuZn2", "space_group": "C2/m", "property": "electric field gradients and quadrupole couplings", "method": {"name": "r²SCAN", "program": "dft", "known_error": "In our tests on 74 crystals, 83 quadrupole couplings of various elements lay typically 10% from the measured ones, and within 25% four times in five, though small ones can be far off."}, "notes": ["The gradients are for atoms at rest. Vzz is the tensor's principal value of largest size. A coupling is the size of eQVzz/h, for the isotope's tabulated quadrupole moment Q (Stone, IAEA, INDC(NDS)-0833, 2021). A site's number counts its element's sites in the structure's order."], "caution": "Some of these results are doubtful; see the notes after them.", "structure": {"cell": {"a": 14.938, "b": 4.535, "c": 6.786, "beta": 113.89}, "sites": [["Mg", "4i", 0.1085, 0, 0.4295], ["Mg", "4i", 0.1624, 0, 0.9181], ["Mg", "4i", 0.3285, 0, 0.7724], ["Mg", "4i", 0.477, 0, 0.2196], ["Ru", "2a", 0, 0, 0], ["Zn", "4i", 0.3078, 0, 0.3301]], "relaxed_in": "r²SCAN", "starting_structure": "a calculated one from the Alexandria database"}, "values": {"sites": {"Mg1": {"Vzz_1e21_V_per_m2": 1.84, "asymmetry": 0.73, "isotope": "25Mg", "quadrupole_coupling_size_MHz": 8.85, "highest_NQR_line_MHz": 2.45}, "Mg2": {"Vzz_1e21_V_per_m2": -1.28, "asymmetry": 0.05, "isotope": "25Mg", "quadrupole_coupling_size_MHz": 6.17, "highest_NQR_line_MHz": 1.85}, "Mg3": {"Vzz_1e21_V_per_m2": 0.57, "asymmetry": 0.48, "isotope": "25Mg", "quadrupole_coupling_size_MHz": 2.75, "highest_NQR_line_MHz": 0.791}, "Mg4": {"Vzz_1e21_V_per_m2": -1.41, "asymmetry": 0.4, "isotope": "25Mg", "quadrupole_coupling_size_MHz": 6.8, "highest_NQR_line_MHz": 1.98}, "Ru": {"Vzz_1e21_V_per_m2": -2.46, "asymmetry": 0.4, "isotope": "101Ru", "quadrupole_coupling_size_MHz": 27.3, "highest_NQR_line_MHz": 7.96}, "Zn": {"Vzz_1e21_V_per_m2": 3.11, "asymmetry": 0.48, "Vzz_axis": "along a", "isotope": "67Zn", "quadrupole_coupling_size_MHz": 9.16, "highest_NQR_line_MHz": 2.64}}}, "ground_state": {"method": "r²SCAN", "program": "dft", "energy_above_hull_meV_per_atom": 74, "magnetic_order": "none"}, "notes_on_the_results": {"notes": ["At Mg1, Mg2, Mg3, Mg4 and Ru, a coarser mesh of k-points may change the gradient by up to a quarter, or by 0.04 × 10²¹ V/m² where it is small."]}, "run_times": {"this_property": ["r²SCAN single point with electric field gradients, 2 runs (11 atoms): 10 s (432 k-points) and 22 s (960 k-points) on 16 vCPUs (AMD EPYC)."]}}